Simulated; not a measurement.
{"formula": "C20H14ClN", "space_group": "P-1", "property": "Bader charges", "method": {"name": "r²SCAN+rVV10, with Bader's analysis of the density", "program": "our DFT code", "known_error": "In our tests on over 100 crystals, our DFT code's and VASP's mean charges of an element differed by 0.01 e in the median, and by about 0.3 e at most, in perchlorates, where our DFT code's match a calculation with all the electrons."}, "notes": ["Sites are numbered by element in the order of the structure's list, and are given only where an element's atoms differ by 0.05 e or more.", "A Bader charge is not an oxidation state: in a salt it's usually smaller, and in an alloy it also counts how the atoms share the space.", "Our own script averages the atoms' charges, and gives any maximum of the density on a bond between two like atoms of a non-metal or metalloid to those atoms.", "The remaining notes are on the crystal's structure and ground state.", "In a crystal of molecules, the gap in r²SCAN+rVV10 was typically 35 to 45% narrower than by G₀W₀ in our tests."], "structure": {"cell": {"a": 5.535, "b": 10.324, "c": 13.28, "alpha": 103.06, "beta": 89.46, "gamma": 102.05}, "sites": [["C", "2i", 0.0332, 0.1857, 0.2848], ["C", "2i", 0.0437, 0.5806, 0.2521], ["C", "2i", 0.0218, 0.2829, 0.5802], ["C", "2i", 0.0561, 0.7764, 0.5301], ["C", "2i", 0.1131, 0.6336, 0.3561], ["C", "2i", 0.108, 0.2518, 0.3889], ["C", "2i", 0.1928, 0.2146, 0.2059], ["C", "2i", 0.1589, 0.3877, 0.7912], ["C", "2i", 0.2023, 0.9086, 0.7338], ["C", "2i", 0.2271, 0.2522, 0.6227], ["C", "2i", 0.2337, 0.4396, 0.9037], ["C", "2i", 0.2919, 0.3033, 0.727], ["C", "2i", 0.3234, 0.9201, 0.2401], ["C", "2i", 0.3375, 0.3439, 0.4104], ["C", "2i", 0.29, 0.9884, 0.832], ["C", "2i", 0.3525, 0.9205, 0.6478], ["C", "2i", 0.4178, 0.3043, 0.2293], ["C", "2i", 0.4109, 0.9941, 0.3371], ["C", "2i", 0.4774, 0.9291, 0.1568], ["C", "2i", 0.4913, 0.3698, 0.3321], ["H", "2i", 0.1409, 0.1655, 0.1257], ["H", "2i", 0.1489, 0.5137, 0.2045], ["H", "2i", 0.141, 0.8546, 0.2283], ["H", "2i", 0.1631, 0.5301, 0.9381], ["H", "2i", 0.1631, 0.3622, 0.9472], ["H", "2i", 0.2723, 0.6092, 0.3884], ["H", "2i", 0.1786, 0.9853, 0.8991], ["H", "2i", 0.3368, 0.1885, 0.5744], ["H", "2i", 0.3019, 0.9858, 0.4044], ["H", "2i", 0.3925, 0.3934, 0.4901], ["H", "2i", 0.3308, 0.5604, 0.6508], ["H", "2i", 0.4346, 0.4641, 0.9146], ["H", "2i", 0.4506, 0.278, 0.7589], ["H", "2i", 0.5394, 0.3242, 0.1676], ["N", "2i", 0.2768, 0.8543, 0.548], ["Cl", "2i", 0.3707, 0.8294, 0.0348]], "relaxed_in": "r²SCAN+rVV10", "starting_structure": "a measured one from the Crystallography Open Database"}, "values": {"mean_charges_e": {"C": 0.04, "H": 0.06, "N": -1.28, "Cl": -0.28}, "charges_of_unlike_sites_e": {"C1": -0.01, "C2": -0.05, "C3": -0.03, "C4": 0.67, "C5": -0.04, "C6": -0.02, "C7": -0.03, "C8": -0.02, "C9": 0.0, "C10": -0.06, "C11": -0.02, "C12": -0.05, "C13": 0.0, "C14": -0.03, "C15": 0.02, "C16": 0.49, "C17": -0.03, "C18": -0.01, "C19": 0.02, "C20": -0.03, "H1": 0.04, "H2": 0.04, "H3": 0.09, "H4": 0.02, "H5": 0.03, "H6": 0.06, "H7": 0.06, "H8": 0.09, "H9": 0.1, "H10": 0.06, "H11": 0.07, "H12": 0.02, "H13": 0.06, "H14": 0.05}, "mean_basin_volumes_Å3": {"C": 10.4, "H": 6.7, "N": 15.7, "Cl": 33.0}}, "ground_state": {"method": "r²SCAN+rVV10", "program": "our DFT code", "energy_above_hull_meV_per_atom": 202, "magnetic_order": "none"}, "notes_on_the_results": {"notes": ["The basins leave out 3% of the cell, where the density is under 0.001 electrons per bohr³.", "The remaining notes are on the crystal's structure and ground state.", "Its volume ends 7% smaller than in the measured structure from which it began. The calculation leaves out thermal and zero-point expansion."]}, "run_times": {"this_property": ["Our DFT code, r²SCAN+rVV10 single point with Bader charges (72 atoms, 72 k-points): 47 s on 16 vCPUs (AMD EPYC)."]}}